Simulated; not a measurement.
{"material": "amorphous SiO₂/largely crystalline HfO₂ with an oxide layer of 75% Th and 25% Mo", "family": "dipole layers between amorphous silica and largely crystalline hafnia", "design": {"dopant": "Mo", "codopant": "Th", "share": 75}, "added_cations_1e14_per_cm2": {"Mo": 1.81, "Th": 5.44}, "method": "Learned potentials made this structure. NEP89 quenched the two films, and PET-MAD relaxed them, and then, with every mass set to 25 u, melted the middle of the stack at 5000 K, held it at 3200 K for 4.5 ps, cooled it to 1400 K in 9 ps and then to 100 K, and relaxed it. r²SCAN at 500 eV (PAW, Γ point, dipole correction) then relaxed it for up to 12 steps, towards 0.12 eV/Å. Atoms tagged 0 stayed where the potentials put them, and those tagged 2 moved as one body. The undoped stacks' and crystalline oxides' values were calculated beforehand in the DFT code, with the same PAW files. A threshold shift is the vacuum step of a blank, which is the same stack with a layer of HfO₂, less this stack's.", "check_against_measurements": "This method missed its check: for six elements, differences between mean shifts were 0.32 V off, where 0.25 was allowed and predicting no change gives 0.44. That supports a large change's direction, and not its size. The other quantities are unchecked. No measured shift was compared for Mo. No measured shift was compared for Th.", "limits": "There is no silicon channel, gate metal or fixed charge, and the layer was put at the interface by hand. The potentials have no explicit long-range electrostatics. PET-MAD's energies favour large dipoles more than r²SCAN's do, so it probably exaggerates differences between layers. The slab's free faces can set its gap. The melt's height is fixed by an assumed volume for each oxide, which the added thickness mostly repeats.", "note": "This is one small glass. Its step scatters from glass to glass by 0.6 to 1.2 V, depending on the layer, so only the mean of many is a prediction. A state's shares are as the DFT code divides it among the atoms, and another division would give other shares.", "zero_of_the_shifts": "The blank only adds HfO₂ to HfO₂, which should shift nothing, yet its vacuum step lies 0.26 ± 0.05 V from that of the stack with no layer, for an unknown cause. So the zero of these shifts is unsure by about that much, and those from the blank were mostly more negative than the measured ones.", "threshold_shift_of_all_cells_V": {"mean": -0.302, "standard_error": 0.068, "cells": 125, "mean_from_the_stack_with_no_layer": -0.033}, "r2SCAN": {"vacuum_step_hafnia_less_silica_eV": -2.056, "slab_gap_eV": 2.394, "highest_filled_state_shares": {"Si": 0.01, "O": 0.92, "Hf": 0.01, "Th": 0.06, "Mo": 0.0}, "lowest_empty_state_shares": {"Si": 0.01, "O": 0.38, "Hf": 0.0, "Th": 0.03, "Mo": 0.57}, "threshold_shift_V": 0.652, "largest_force_left_eV_per_angstrom": 0.117, "dopants": {"Mo": {"effective_coordination_number": 4.71, "oxygen_bond_angstrom": 1.838, "share_of_its_oxygens_on_Si": 0.2, "share_of_its_oxygens_on_Hf": 0.2}, "Th": {"effective_coordination_number": 5.06, "oxygen_bond_angstrom": 2.296, "share_of_its_oxygens_on_Si": 0.4, "share_of_its_oxygens_on_Hf": 0.36}}, "Si_O_Si_bridges": 41, "oxygens_on_one_Si": 14, "O_O_bonds": 0}, "structure_from_the_learned_potentials": {"cell_angstrom": [10.5, 10.5, 30.0], "elements": "Si O Si O O Si Si O Si O O O O Si O Si O O O O Si O Si O O Si Si Si O O O O Si O O Si O O O Si O O O Si O Si O O O O O O O Si Si O O O O O O O Si Si Si O Si O O Si O O O Hf O O O Hf Hf O Hf O O O O O O O O O O Hf O O O Hf O O O Hf O O O O O Hf O O O Hf O Hf O Hf Hf O Hf O O O O O Hf Hf O Hf Hf O O O Hf O Hf Hf O O Hf O O O Hf O Hf Hf O O O O O O O O O O O O Th O O Mo Th Th O O Th Mo Th O Th O", "tags": "00001100011011111111101000011110101011010100110101001100111000000000110012211121221212212221111111212211222122122122121112221111221221122122211111111111111111111111111111", "positions_angstrom": [[4.75, 7.036, 8.678], [2.42, 5.132, 5.932], [0.911, 1.338, 6.196], [9.968, 1.146, 5.428], [6.015, 10.211, 12.197], [7.018, 5.408, 9.269], [4.015, 5.354, 6.309], [6.361, 6.863, 8.888], [9.177, 10.267, 5.86], [10.25, 8.29, 9.92], [6.741, 9.788, 14.666], [8.077, 5.046, 8.03], [2.042, 1.605, 10.374], [5.559, 10.447, 13.739], [5.772, 4.355, 9.541], [9.793, 8.91, 11.37], [3.161, 4.586, 10.264], [9.657, 7.831, 12.558], [4.322, 0.886, 9.029], [2.168, 8.722, 9.443], [1.745, 4.658, 9.463], [4.184, 5.686, 7.918], [3.182, 8.611, 10.711], [8.884, 2.545, 8.142], [4.571, 6.675, 5.521], [6.017, 2.934, 6.284], [1.333, 4.062, 6.525], [4.645, 4.022, 10.686], [2.622, 7.948, 12.078], [6.455, 2.432, 18.78], [3.603, 10.141, 11.097], [9.097, 10.41, 7.5], [0.585, 2.215, 10.687], [2.568, 8.235, 5.54], [4.427, 2.428, 11.046], [8.727, 3.839, 7.169], [8.378, 9.714, 11.214], [6.862, 0.966, 9.919], [7.56, 3.459, 6.08], [6.783, 5.448, 12.183], [10.188, 4.301, 6.532], [5.274, 4.796, 11.97], [1.618, 2.688, 5.69], [0.97, 7.788, 8.893], [1.266, 6.2, 9.18], [7.29, 0.415, 11.41], [4.386, 8.223, 7.617], [0.197, 2.18, 12.276], [6.209, 0.022, 7.536], [9.972, 1.213, 9.985], [0.701, 8.116, 7.358], [10.209, 9.089, 5.34], [0.61, 3.793, 10.277], [3.583, 1.137, 10.435], [6.171, 10.5, 5.906], [0.667, 1.459, 7.796], [7.643, 5.514, 10.767], [2.4, 1.063, 13.251], [4.26, 7.518, 10.139], [5.818, 1.536, 5.445], [7.659, 10.104, 5.33], [1.819, 3.884, 8.047], [4.148, 8.184, 5.994], [5.887, 1.155, 8.646], [1.2, 8.951, 6.054], [4.926, 4.071, 5.892], [9.696, 1.158, 8.386], [5.078, 9.391, 5.405], [7.556, 4.434, 13.201], [5.674, 2.56, 17.335], [1.77, 10.483, 6.066], [5.759, 2.565, 7.855], [3.766, 6.686, 15.276], [4.382, 2.481, 24.245], [0.381, 9.485, 22.657], [6.639, 4.25, 21.07], [1.993, 2.413, 19.105], [5.616, 9.483, 20.389], [7.048, 7.731, 23.142], [9.67, 7.848, 20.261], [4.384, 5.98, 24.244], [3.238, 0.732, 24.667], [1.63, 0.63, 20.899], [5.681, 7.729, 24.615], [6.396, 3.465, 16.203], [0.384, 5.983, 22.657], [5.632, 9.484, 22.659], [6.894, 7.603, 20.763], [0.429, 4.231, 24.612], [8.158, 2.481, 22.854], [8.16, 5.981, 22.852], [2.748, 4.306, 18.788], [6.584, 5.844, 18.736], [7.458, 6.268, 15.518], [4.176, 4.093, 20.278], [5.455, 5.871, 20.43], [8.182, 1.035, 17.095], [5.909, 8.14, 16.888], [8.488, 4.231, 24.665], [0.335, 6.064, 20.616], [5.629, 2.482, 22.658], [3.24, 7.732, 24.666], [6.981, 9.783, 18.906], [1.606, 7.743, 21.068], [0.378, 2.48, 22.654], [9.633, 2.48, 24.242], [3.237, 4.232, 24.67], [1.628, 9.27, 19.046], [5.679, 4.23, 24.614], [9.636, 9.48, 24.245], [6.848, 0.833, 20.97], [9.633, 5.98, 24.242], [0.432, 0.732, 24.614], [0.423, 2.357, 20.504], [1.797, 4.231, 23.141], [2.91, 9.482, 22.855], [8.27, 1.066, 19.294], [5.632, 5.981, 22.657], [9.539, 2.619, 19.167], [9.528, 6.228, 17.588], [1.02, 9.674, 14.73], [8.49, 0.733, 24.669], [4.384, 9.481, 24.244], [7.047, 0.731, 23.144], [4.374, 7.632, 20.814], [0.159, 9.573, 20.49], [8.247, 6.847, 19.214], [9.078, 5.375, 20.091], [2.907, 2.482, 22.856], [2.911, 5.98, 22.855], [5.527, 2.565, 20.61], [5.68, 0.733, 24.616], [1.796, 0.73, 23.14], [2.935, 7.692, 19.45], [9.782, 10.247, 18.719], [8.159, 9.482, 22.861], [1.798, 7.731, 23.141], [8.669, 9.033, 16.268], [8.49, 7.728, 24.668], [0.431, 7.732, 24.613], [7.046, 4.231, 23.141], [1.305, 4.224, 20.924], [6.847, 9.872, 16.818], [2.814, 0.444, 19.102], [2.38, 0.47, 17.116], [0.492, 6.505, 15.17], [1.439, 4.476, 17.04], [7.746, 1.628, 12.35], [9.507, 4.069, 15.61], [4.126, 9.836, 14.31], [4.043, 6.092, 18.642], [9.556, 0.753, 20.938], [1.089, 1.76, 15.18], [9.47, 0.874, 14.375], [1.619, 6.067, 19.081], [0.341, 10.029, 12.077], [10.269, 0.187, 16.558], [5.352, 1.012, 16.843], [4.163, 3.278, 17.493], [10.478, 5.296, 16.376], [2.52, 7.997, 14.232], [3.317, 1.404, 15.403], [5.475, 1.54, 14.131], [6.682, 6.904, 12.86], [7.695, 2.634, 14.313], [0.648, 0.783, 13.464], [5.568, 6.029, 16.551], [4.388, 0.878, 20.321], [8.156, 7.825, 14.235], [4.157, 9.313, 18.948]]}, "structure_after_r2SCAN": {"cell_angstrom": [10.5, 10.5, 30.0], "elements": "Si O Si O O Si Si O Si O O O O Si O Si O O O O Si O Si O O Si Si Si O O O O Si O O Si O O O Si O O O Si O Si O O O O O O O Si Si O O O O O O O Si Si Si O Si O O Si O O O Hf O O O Hf Hf O Hf O O O O O O O O O O Hf O O O Hf O O O Hf O O O O O Hf O O O Hf O Hf O Hf Hf O Hf O O O O O Hf Hf O Hf Hf O O O Hf O Hf Hf O O Hf O O O Hf O Hf Hf O O O O O O O O O O O O Th O O Mo Th Th O O Th Mo Th O Th O", "tags": "00001100011011111111101000011110101011010100110101001100111000000000110012211121221212212221111111212211222122122122121112221111221221122122211111111111111111111111111111", "positions_angstrom": [[4.75, 7.036, 8.678], [2.42, 5.132, 5.932], [0.911, 1.338, 6.196], [9.968, 1.146, 5.428], [6.134, 10.131, 12.097], [7.01, 5.407, 9.268], [4.015, 5.354, 6.309], [6.361, 6.863, 8.888], [9.177, 10.267, 5.86], [10.217, 8.21, 9.848], [7.107, 9.751, 14.517], [8.077, 5.046, 8.03], [2.061, 1.574, 10.305], [5.848, 10.358, 13.67], [5.765, 4.349, 9.54], [9.813, 8.826, 11.294], [3.149, 4.569, 10.266], [9.651, 7.741, 12.458], [4.331, 0.88, 9.014], [2.15, 8.726, 9.47], [1.737, 4.654, 9.462], [4.184, 5.686, 7.918], [3.195, 8.598, 10.706], [8.884, 2.545, 8.142], [4.571, 6.675, 5.521], [6.017, 2.934, 6.284], [1.333, 4.062, 6.525], [4.627, 4.0, 10.665], [2.69, 7.915, 12.079], [6.929, 2.115, 18.602], [3.66, 10.114, 11.064], [9.097, 10.41, 7.5], [0.618, 2.191, 10.673], [2.568, 8.235, 5.54], [4.43, 2.408, 11.042], [8.727, 3.839, 7.169], [8.438, 9.638, 11.038], [6.898, 0.976, 9.881], [7.56, 3.459, 6.08], [6.75, 5.341, 12.192], [10.188, 4.301, 6.532], [5.211, 4.778, 11.967], [1.618, 2.688, 5.69], [0.97, 7.788, 8.893], [1.29, 6.198, 9.175], [7.388, 0.334, 11.299], [4.386, 8.223, 7.617], [0.355, 2.076, 12.287], [6.209, 0.022, 7.536], [9.979, 1.219, 9.984], [0.701, 8.116, 7.358], [10.209, 9.089, 5.34], [0.614, 3.778, 10.292], [3.596, 1.114, 10.42], [6.171, 10.5, 5.906], [0.667, 1.459, 7.796], [7.598, 5.524, 10.783], [2.639, 0.933, 13.1], [4.263, 7.505, 10.134], [5.818, 1.536, 5.445], [7.659, 10.104, 5.33], [1.819, 3.884, 8.047], [4.148, 8.184, 5.994], [5.887, 1.155, 8.646], [1.2, 8.951, 6.054], [4.926, 4.071, 5.892], [9.696, 1.158, 8.386], [5.078, 9.391, 5.405], [7.531, 4.23, 13.077], [6.125, 2.234, 17.177], [1.77, 10.483, 6.066], [5.759, 2.565, 7.855], [4.148, 6.42, 15.308], [4.957, 2.103, 24.001], [0.956, 9.107, 22.413], [7.168, 3.872, 20.831], [2.507, 2.021, 18.85], [6.133, 9.12, 20.165], [7.623, 7.353, 22.898], [10.221, 7.485, 20.03], [4.959, 5.602, 24.0], [3.814, 0.354, 24.423], [2.195, 0.244, 20.651], [6.256, 7.352, 24.37], [6.863, 3.161, 16.083], [0.959, 5.605, 22.412], [6.207, 9.106, 22.414], [7.456, 7.222, 20.558], [1.004, 3.853, 24.367], [8.733, 2.103, 22.609], [8.735, 5.604, 22.607], [3.216, 3.956, 18.616], [7.107, 5.555, 18.498], [7.987, 5.796, 15.415], [4.678, 3.724, 20.085], [6.004, 5.502, 20.197], [8.62, 0.735, 16.994], [6.537, 7.802, 16.388], [9.063, 3.854, 24.42], [0.858, 5.715, 20.373], [6.204, 2.105, 22.414], [3.815, 7.354, 24.422], [7.484, 9.388, 18.702], [2.167, 7.368, 20.832], [0.954, 2.102, 22.41], [10.208, 2.102, 23.997], [3.812, 3.854, 24.425], [2.169, 8.889, 18.796], [6.254, 3.852, 24.37], [10.211, 9.103, 24.001], [7.378, 0.461, 20.753], [10.208, 5.602, 23.998], [1.007, 0.355, 24.37], [0.97, 1.971, 20.265], [2.372, 3.854, 22.897], [3.485, 9.104, 22.61], [8.786, 0.719, 19.132], [6.207, 5.603, 22.413], [10.047, 2.266, 18.989], [10.093, 5.925, 17.356], [1.317, 9.441, 14.498], [9.065, 0.356, 24.425], [4.959, 9.104, 23.999], [7.622, 0.354, 22.899], [4.925, 7.282, 20.584], [0.711, 9.21, 20.256], [8.794, 6.509, 18.96], [9.603, 5.032, 19.842], [3.482, 2.104, 22.612], [3.486, 5.603, 22.61], [5.999, 2.207, 20.398], [6.255, 0.355, 24.372], [2.371, 0.353, 22.895], [3.484, 7.321, 19.216], [10.29, 9.894, 18.546], [8.734, 9.104, 22.616], [2.374, 7.354, 22.896], [9.101, 8.801, 16.077], [9.065, 7.351, 24.424], [1.006, 7.355, 24.368], [7.621, 3.854, 22.896], [1.864, 3.86, 20.638], [7.265, 9.636, 16.65], [3.354, 0.048, 18.811], [2.86, 0.102, 16.851], [1.144, 6.214, 15.007], [1.943, 4.087, 16.82], [7.96, 1.485, 12.244], [10.055, 3.833, 15.284], [4.448, 9.718, 14.26], [4.573, 5.699, 18.465], [10.109, 0.386, 20.758], [1.402, 1.532, 15.096], [9.772, 0.674, 14.293], [2.12, 5.735, 18.826], [0.437, 9.912, 11.933], [10.703, -0.097, 16.366], [5.762, 0.7, 16.729], [4.626, 2.974, 17.3], [11.032, 4.992, 16.14], [2.953, 7.787, 14.214], [3.636, 1.333, 15.235], [5.723, 1.447, 14.053], [6.648, 6.718, 13.026], [8.112, 2.479, 14.16], [0.907, 0.573, 13.322], [6.033, 5.654, 16.336], [4.92, 0.484, 20.074], [8.321, 7.574, 14.237], [4.71, 8.922, 18.676]]}, "run_times": ["melt and quench of 2 cells with the learned potential PET-MAD, 64 runs (170 atoms): 2,316 to 6,025 s each on 4 vCPUs (AMD EPYC, Intel Xeon).", "r²SCAN relaxation, 127 runs (170 atoms): 137 to 1,621 s each on 16 vCPUs (AMD EPYC, Intel Xeon).", "HSE06 single point, 4 runs (170 atoms): 528 to 2,302 s each on 16 vCPUs (AMD EPYC, Intel Xeon)."]}